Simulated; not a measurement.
{"formula": "BaYAuS3", "space_group": "Cmcm", "property": "Bader charges", "method": {"name": "r²SCAN, with Bader's analysis of the density", "program": "our DFT code", "known_error": "In our tests on over 100 crystals, our DFT code's and VASP's mean charges of an element differed by 0.01 e in the median, and by about 0.3 e at most, in perchlorates, where our DFT code's match a calculation with all the electrons."}, "notes": ["Sites are numbered by element in the order of the structure's list, and are given only where an element's atoms differ by 0.05 e or more.", "A Bader charge is not an oxidation state: in a salt it's usually smaller, and in an alloy it also counts how the atoms share the space.", "Our own script averages the atoms' charges, and gives any maximum of the density on a bond between two like atoms of a non-metal or metalloid to those atoms.", "The values leave out spin–orbit coupling.", "The remaining notes are on the crystal's structure and ground state.", "The gap in r²SCAN is typically 20 to 30% too narrow, by our tests."], "values": {"mean_charges_e": {"Ba": 1.5, "Y": 2.03, "Au": -0.09, "S": -1.15}, "charges_of_unlike_sites_e": {"S1": -1.11, "S2": -1.16}, "mean_basin_volumes_Å3": {"Ba": 26.0, "Y": 14.4, "Au": 22.1, "S": 27.7}}, "structure": {"cell": {"a": 4.101, "b": 13.729, "c": 10.342}, "sites": [["Ba", "4c", 0, 0.2541, 0.25], ["Y", "4a", 0, 0, 0], ["Au", "4c", 0, 0.5402, 0.25], ["S", "4c", 0, 0.9248, 0.25], ["S", "8f", 0, 0.3651, 0.5484]], "relaxed_in": "r²SCAN", "starting_structure": "a calculated one from the Open Quantum Materials Database"}, "ground_state": {"method": "r²SCAN", "program": "our DFT code", "energy_above_hull_meV_per_atom": 72, "magnetic_order": "none"}, "notes_on_the_results": {"notes": ["The remaining notes are on the crystal's structure and ground state.", "The crystal's relaxation began in space group Pnma with 24 atoms in the primitive cell, and ended within 0.03 Å of the higher symmetry of space group Cmcm."]}, "run_times": {"this_property": ["Our DFT code, r²SCAN single point with Bader charges (12 atoms, 144 k-points): 31 s on 4 vCPUs (Intel Xeon)."]}}